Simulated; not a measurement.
{"formula": "Na2ScMoO4", "space_group": "P2/m", "property": "orbital make-up of the electronic states", "method": {"name": "r²SCAN+U (U = 2.7 eV on Mo), with Löwdin's projections of the states", "program": "our DFT code", "known_error": "In our tests on eleven compounds of Cr to Ni, VASP's U, which acts on other orbitals than our DFT code's, gave the d states 1 to 9 points more of the valence edge, in one made the lowest empty state another band's, and moved the d states' centre up by up to 0.4 eV and the anion's p down by up to 0.6 in the five where those were compared, while another choice of orbitals often changes a share by 10 to 60% of itself."}, "notes": ["Our DFT code projects the states on free atoms' orbitals, made orthogonal by Löwdin's method, and our own script averages over energy, so counts and shares are approximate.", "A shell's centre is the mean energy of the middle 80% of its filled states, over all its element's atoms, and its marks are the means around their 10% and 90% points. Its count includes its share of the bonds, so a formally empty shell has one too.", "What a shell has below the lowest energy that is counted, as in the 2s bands of N, O and F, is left out, so its count can be short.", "Energies are from the valence-band top, and states are counted down to −12 eV. A shell may have gaps between its marks, so its centre is a mean and needn't be a level. Weight in a distant band can pull a mark far out, and the centre too.", "The U lowers the filled states of the shell that it acts on and raises the empty ones, so these figures depend on its size.", "The shares of the highest filled and the lowest empty state are means over any states that are degenerate with them. Those within 0.3 eV can differ, since a flatter band nearby can outweigh that state.", "The rest of the states lies in shells that aren't named, such as most elements' outer s, or in no orbital, as between the atoms. Most metals' empty p shells aren't projected on, so their neighbours' counts and shares take in part of that weight.", "The d shell of Sc is wide enough to take in part of the neighbours' states, so its weight in the filled states can be too high.", "The remaining notes are on the crystal's structure and ground state.", "The gap in r²SCAN+U may be too narrow, but a U on Mo or W can also open a gap in a crystal that is really a metal.", "r²SCAN+U can choose the wrong magnetic order, or give one to a crystal that really has none."], "caution": "The crystal's structure or ground state is in some doubt; see the notes after the results.", "values": {"filled_shells": {"Sc 3d": {"electrons_per_atom": 1.2, "centre_eV": -3.77, "lower_mark_eV": -5.1, "upper_mark_eV": -2.4}, "Mo 4d": {"electrons_per_atom": 4.1, "centre_eV": -2.69, "lower_mark_eV": -5.4, "upper_mark_eV": -0.2}, "O 2p": {"electrons_per_atom": 5.1, "centre_eV": -3.35, "lower_mark_eV": -4.9, "upper_mark_eV": -1.8}}, "shares_within_0.3_eV_of_the_valence_band_top_percent": {"Mo 4d": 56, "O 2p": 39, "Sc 3d": 2, "the rest": 3}, "shares_within_0.3_eV_of_the_conduction_band_bottom_percent": {"Sc 3d": 58, "Mo 4d": 30, "O 2p": 9, "the rest": 4}, "shares_of_the_highest_filled_state_percent": {"Mo 4d": 52, "O 2p": 45, "the rest": 2}, "shares_of_the_lowest_empty_state_percent": {"Sc 3d": 56, "Mo 4d": 36, "O 2p": 5, "the rest": 3}}, "structure": {"cell": {"a": 5.483, "b": 3.149, "c": 5.7, "beta": 108.61}, "sites": [["Na", "1a", 0, 0, 0], ["Na", "1e", 0.5, 0.5, 0], ["Sc", "1f", 0, 0.5, 0.5], ["Mo", "1g", 0.5, 0, 0.5], ["O", "2m", 0.2315, 0, 0.7073], ["O", "2n", 0.2578, 0.5, 0.2888]], "relaxed_in": "r²SCAN+U (U = 2.7 eV on Mo)", "starting_structure": "a calculated one from the Alexandria database"}, "ground_state": {"method": "r²SCAN+U", "program": "our DFT code", "energy_above_hull_meV_per_atom": 0, "magnetic_order": "antiferromagnetic"}, "notes_on_the_results": {"notes": ["The remaining notes are on the crystal's structure and ground state.", "A U works against bonds between atoms of Mo or W, and favours moments in their place. In this crystal, atoms of Mo or W have moments, and their polyhedra share edges or faces. Not all such neighbours really bond. But if these do, their moments, their couplings and the gap may be false, and a form with shorter bonds may be more stable. An oxide may also seem much more stable than it is: of 36 with such moments, the U lowered the energy above the hull in 28, and by over 100 meV per atom in 11."]}, "run_times": {"this_property": ["Our DFT code, r²SCAN+U single point with density of states (16 atoms, 100 k-points, 990-point k-mesh for the density of states, spin-polarised): 24 s on 16 vCPUs (AMD EPYC)."]}}